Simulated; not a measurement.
{"formula": "Cu3Zn2", "space_group": "C2/m", "property": "orbital make-up of the electronic states", "method": {"name": "r²SCAN, with Löwdin's projections of the states", "program": "our DFT code", "known_error": "In our tests on 61 crystals, our DFT code and VASP agreed within 0.05 eV on a centre and 1 point on a share nine times in ten, but another choice of orbitals often changes a share by 10 to 60% of itself, and typically moves a centre by 0.1 eV, or by 0.3 for an early metal's d and 0.7 for a metal's p."}, "notes": ["Our DFT code projects the states on free atoms' orbitals, made orthogonal by Löwdin's method, and our own script averages over energy, so counts and shares are approximate.", "A shell's centre is the mean energy of the middle 80% of its filled states, over all its element's atoms, and its marks are the means around their 10% and 90% points. Its count includes its share of the bonds, so a formally empty shell has one too.", "In our tests against measurement (in arXiv:1505.05245 and arXiv:2007.11150), r²SCAN put the d states of Zn and Cd 1.6 to 3.2 eV too high.", "Energies are from the Fermi level, and states are counted down to −12 eV, or −17 for Zn 3d. A shell may have gaps between its marks, so its centre is a mean and needn't be a level. Weight in a distant band can pull a mark far out, and the centre too.", "Densities of states are of both spins, and are converged to about 5%, except beside narrow peaks and in dips. Those at the Fermi level are averaged over about 0.1 eV, so beside a steep edge they take in its tail."], "caution": "Some of these results are doubtful; see the notes after them.", "structure": {"cell": {"a": 7.982, "b": 3.676, "c": 5.64, "beta": 132.31}, "sites": [["Cu", "2a", 0, 0, 0], ["Cu", "4i", 0.2018, 0, 0.6021], ["Zn", "4i", 0.4055, 0, 0.2034]], "relaxed_in": "r²SCAN", "starting_structure": "a calculated one from the Alexandria database"}, "values": {"filled_shells": {"Cu 3d": {"electrons_per_atom": 9.8, "centre_eV": -3.28, "lower_mark_eV": -4.5, "upper_mark_eV": -2.3}, "Zn 3d": {"electrons_per_atom": 10.0, "centre_eV": -7.77, "lower_mark_eV": -8.2, "upper_mark_eV": -7.1}}, "states_at_the_fermi_level_per_eV_per_atom": 0.25, "mean_states_per_eV_per_atom_in_ranges_from_the_fermi_level": {"−1.5 to 0 eV": 0.31, "−0.3 to 0 eV": 0.26, "0 to 0.3 eV": 0.25, "0 to 1.5 eV": 0.22}, "shares_at_the_fermi_level_percent": {"Cu 3d": 17, "Zn 3d": 1, "the rest": 82}, "states_at_the_fermi_level_per_eV_per_atom_of_its_element": {"Cu 3d": 0.072, "Zn 3d": 0.007}}, "ground_state": {"method": "r²SCAN", "program": "our DFT code", "energy_above_hull_meV_per_atom": 8, "magnetic_order": "none"}, "notes_on_the_results": {"notes": ["Within 1.5 eV of the Fermi level the density of states, per eV and atom and averaged over about 0.1 eV, is highest (0.37) at the lower end of that range. Within 1.5 eV of the Fermi level it is lowest (0.19) at +1.45 eV.", "The rest of the states lies in shells that aren't named, such as most elements' outer s, or in no orbital, as between the atoms. At the Fermi level it is so large that the named shells are a poor description. Most metals' empty p shells aren't projected on, so their neighbours' counts and shares take in part of that weight."]}, "run_times": {"this_property": ["Our DFT code, r²SCAN single point with density of states (5 atoms, 11×11×11 k-mesh, 21×21×21 k-mesh for the density of states): 26 s on 16 vCPUs (AMD EPYC)."]}}